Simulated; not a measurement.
{"formula": "La2RhAgAu", "space_group": "P2_1/m", "property": "orbital make-up of the electronic states", "method": {"name": "r²SCAN, with Löwdin's projections of the states", "program": "our DFT code", "known_error": "In our tests on 61 crystals, our DFT code and VASP agreed within 0.05 eV on a centre and 1 point on a share nine times in ten, but another choice of orbitals often changes a share by 10 to 60% of itself, and typically moves a centre by 0.1 eV, or by 0.3 for an early metal's d and 0.7 for a metal's p."}, "notes": ["Our DFT code projects the states on free atoms' orbitals, made orthogonal by Löwdin's method, and our own script averages over energy, so counts and shares are approximate.", "A shell's centre is the mean energy of the middle 80% of its filled states, over all its element's atoms, and its marks are the means around their 10% and 90% points. Its count includes its share of the bonds, so a formally empty shell has one too.", "Energies are from the Fermi level, and states are counted down to −12 eV, or −17 for La 5d. A shell may have gaps between its marks, so its centre is a mean and needn't be a level. Weight in a distant band can pull a mark far out, and the centre too.", "Densities of states are of both spins, and are converged to about 5%, except beside narrow peaks and in dips. Those at the Fermi level are averaged over about 0.1 eV, so beside a steep edge they take in its tail.", "The rest of the states lies in shells that aren't named, such as most elements' outer s, or in no orbital, as between the atoms. Most metals' empty p shells aren't projected on, so their neighbours' counts and shares take in part of that weight.", "The d shell of La is wide enough to take in part of the neighbours' states, so its weight in the filled states and at the Fermi level can be too high.", "The f shell of La is empty in the free atom, so its count is mixed in from other states, and its weight in the filled states and at the Fermi level depends much on the projection.", "These states are calculated without spin–orbit coupling, which would split Au 5d."], "structure": {"cell": {"a": 7.708, "b": 4.213, "c": 8.126, "beta": 111.47}, "sites": [["La", "2e", 0.0222, 0.25, 0.2158], ["La", "2e", 0.6386, 0.25, 0.3735], ["Rh", "2e", 0.1081, 0.25, 0.6069], ["Ag", "2e", 0.3562, 0.25, 0.9555], ["Au", "2e", 0.6831, 0.25, 0.8081]], "relaxed_in": "r²SCAN", "starting_structure": "a calculated one from the Alexandria database"}, "values": {"filled_shells": {"La 5d": {"electrons_per_atom": 2.1, "centre_eV": -2.3, "lower_mark_eV": -5.1, "upper_mark_eV": -0.2}, "La 4f": {"electrons_per_atom": 0.2, "centre_eV": -2.1, "lower_mark_eV": -4.6, "upper_mark_eV": -0.2}, "Rh 4d": {"electrons_per_atom": 8.3, "centre_eV": -2.44, "lower_mark_eV": -3.6, "upper_mark_eV": -1.3}, "Ag 4d": {"electrons_per_atom": 9.8, "centre_eV": -4.76, "lower_mark_eV": -5.6, "upper_mark_eV": -3.6}, "Au 5d": {"electrons_per_atom": 9.6, "centre_eV": -4.88, "lower_mark_eV": -5.5, "upper_mark_eV": -4.0}}, "states_at_the_fermi_level_per_eV_per_atom": 0.73, "mean_states_per_eV_per_atom_in_ranges_from_the_fermi_level": {"−1.5 to 0 eV": 0.52, "−0.3 to 0 eV": 0.71, "0 to 0.3 eV": 0.65, "0 to 1.5 eV": 0.83}, "shares_at_the_fermi_level_percent": {"La 5d": 54, "Rh 4d": 9, "La 4f": 5, "Au 5d": 1, "Ag 4d": 1, "the rest": 30}, "states_at_the_fermi_level_per_eV_per_atom_of_its_element": {"La 5d": 0.98, "La 4f": 0.095, "Rh 4d": 0.33, "Ag 4d": 0.038, "Au 5d": 0.054}}, "ground_state": {"method": "r²SCAN", "program": "our DFT code", "energy_above_hull_meV_per_atom": 33, "magnetic_order": "none"}, "notes_on_the_results": {"notes": ["Within 1.5 eV of the Fermi level the density of states, per eV and atom and averaged over about 0.1 eV, is highest (1.04) at +1.40 eV. Within 1.5 eV of the Fermi level it is lowest (0.34) at −0.60 eV."]}, "run_times": {"this_property": ["Our DFT code, r²SCAN single point with density of states (10 atoms, 225 k-points, 1,296-point k-mesh for the density of states): 32 s on 16 vCPUs (AMD EPYC)."]}}